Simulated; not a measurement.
{"formula": "ScZrZn3", "space_group": "Cmcm", "property": "electric field gradients and quadrupole couplings", "method": {"name": "r²SCAN", "program": "dft", "known_error": "In our tests on 74 crystals, none a known magnet or with a U, 83 quadrupole couplings lay typically 10% from the measured ones, but small ones can be far off, and in four salts with nearly degenerate d orbitals Fe's Mössbauer splittings were mostly 1.6 to 3 times too large."}, "notes": ["The gradients are for atoms at rest. Vzz is the tensor's principal value of largest size. A coupling is the size of eQVzz/h, for the isotope's tabulated quadrupole moment Q (Stone, IAEA, INDC(NDS)-0833, 2021). A site's number counts its element's sites in the structure's order.", "The gradients are those of the magnetic state, whose order, uneven filling of the orbitals or slight distortion can give a site a gradient or an asymmetry that the structure's symmetry forbids. Where it makes a site's atoms differ, the largest is given. An NQR line leaves out the hyperfine field of that order, which would split it."], "caution": "Some of these results are doubtful; see the notes after them.", "values": {"sites": {"Sc": {"Vzz_1e21_V_per_m2": -1.54, "asymmetry": 0.87, "Vzz_axis": "along a", "isotope": "45Sc", "quadrupole_coupling_size_MHz": 8.21, "highest_NQR_line_MHz": 1.62}, "Zr": {"Vzz_1e21_V_per_m2": -10.8, "asymmetry": 0.1, "isotope": "91Zr", "quadrupole_coupling_size_MHz": 46.0, "highest_NQR_line_MHz": 13.8}, "Zn1": {"Vzz_1e21_V_per_m2": 7.11, "asymmetry": 0.07, "isotope": "67Zn", "quadrupole_coupling_size_MHz": 21.0, "highest_NQR_line_MHz": 6.29}, "Zn2": {"Vzz_1e21_V_per_m2": 5.49, "asymmetry": 0.03, "isotope": "67Zn", "quadrupole_coupling_size_MHz": 16.2, "highest_NQR_line_MHz": 4.86}, "Zn3": {"Vzz_1e21_V_per_m2": 5.28, "asymmetry": 0.18, "isotope": "67Zn", "quadrupole_coupling_size_MHz": 15.6, "highest_NQR_line_MHz": 4.65}}}, "structure": {"cell": {"a": 3.263, "b": 25.576, "c": 4.268}, "sites": [["Sc", "4c", 0, 0.2109, 0.25], ["Zr", "4c", 0, 0.9273, 0.25], ["Zn", "4c", 0, 0.3269, 0.25], ["Zn", "4c", 0, 0.5236, 0.25], ["Zn", "4c", 0, 0.6196, 0.25]], "relaxed_in": "r²SCAN", "starting_structure": "a calculated one from the Alexandria database"}, "ground_state": {"method": "r²SCAN", "program": "dft", "energy_above_hull_meV_per_atom": 50, "magnetic_order": "antiferromagnetic", "kind_of_order_is_decided_in_this_method": false}, "notes_on_the_results": {"notes": ["At Zr, Zn1, Zn2 and Zn3, a coarser mesh of k-points may change the gradient by up to a quarter, or by 0.04 × 10²¹ V/m² where it is small.", "Where the asymmetry is near 1, Vzz's sign and axis say little.", "The remaining notes are on the crystal's structure and ground state.", "The magnetic order is undecided, since the lowest states are too close to rank with confidence. DFT often gives a metal weak moments that the real one lacks, so this one's may not be real."]}, "run_times": {"this_property": ["r²SCAN single point with electric field gradients, 2 runs (20 atoms, spin-polarised): 2.0 min (324 k-points) and 2.2 min (528 k-points) on 16 vCPUs (AMD EPYC)."]}}